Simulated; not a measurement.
{"formula": "FeGeAsO", "space_group": "Pmc2_1", "property": "magnetic moments under pressure", "method": {"name": "r²SCAN, from cells of slightly less and more volume with the shape and atoms relaxed, at 0 K", "program": "dft", "known_error": "In our tests of r²SCAN on three strongly magnetic metals, the net moment's fall with pressure was within 12% of the measured one in two of them, but three times too small in YFe₂, and in 29 crystals whose d ln m/d ln V was 1 or more, another meta-GGA found no magnetic order in half, and typically differed by a factor of two in the rest."}, "notes": ["The remaining notes are on the crystal's structure and ground state.", "r²SCAN can give a metal moments that are too large, or that the real one lacks, and can choose the wrong order."], "caution": "Some of these results are doubtful; see the notes after them.", "values": {"log_moment_slope_with_log_volume": 0.36, "hydrostatic_bulk_modulus_GPa": 39.7}, "structure": {"cell": {"a": 3.542, "b": 5.68, "c": 7.104}, "sites": [["Fe", "2a", 0, 0.243, 0], ["Ge", "2b", 0.5, 0.2198, 0.4565], ["As", "2a", 0, 0.3756, 0.6688], ["O", "2b", 0.5, 0.1131, 0.0158]], "relaxed_in": "r²SCAN", "starting_structure": "a calculated one from the Open Quantum Materials Database"}, "ground_state": {"method": "r²SCAN", "program": "dft", "energy_above_hull_meV_per_atom": 336, "magnetic_order": "antiferromagnetic"}, "notes_on_the_results": {"notes": ["With 2% less and more volume (steps of 0.02 in ln V), and the shape and atoms relaxed, in the same magnetic order, the pressure changes by +0.78 and −0.81 GPa, which is a bulk modulus of 39.7 GPa. Each 1% of volume changes a by 0.16%, b by 0.00% and c by 0.85%.", "The integral of the spin density's size, which is 0.98 μB per atom, changes by −0.72% when squeezed and by +0.72% when stretched, so d ln m/d ln V is 0.36.", "In this method a strain lowers the structure's energy, so it is mechanically unstable, and these results are for it with its symmetry kept.", "The remaining notes are on the crystal's structure and ground state.", "Started from a learned potential's guess instead, DFT relaxes the crystal into another form, with space group Pmma and 16.57 Å³ per atom, which is 34 meV per atom lower, and which the energy above the hull doesn't count.", "The ground state's bands, in r²SCAN, touch or overlap only slightly, and that functional can close a real gap."]}, "run_times": {"this_property": ["r²SCAN relaxation in a fixed cell, 8 runs (16 atoms, 300 k-points, spin-polarised): from 24 s (2 steps) to 2.8 min (5 steps) on 16 vCPUs, summing to 9.0 min."]}}